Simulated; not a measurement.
{"molecule": "BCl2(OMe)", "what": "The cross section and rate for the ionisation of dichloro(methoxy)borane by electrons, with its polarisability, in the gas", "formula": "CH3BCl2O", "ligands": {"OMe": "methoxo"}, "about": "Each species is calculated as one molecule in vacuum, in its lowest form found. Molecules are chosen to fill series, and some have never been made.", "series": ["The ions of MCl2(OMe), in the gas", "The ions of B(OMe)X2, in the gas", "The ions of BCl2X, in the gas", "The ions of BClₙ(OMe), in the gas", "The ions of BCl₃₋ₙ(OMe)ₙ, in the gas"], "method": {"structure": "The lowest form found of the neutral, a singlet, from starts that the learned potential OrbMol-v2 proposed. It was relaxed in ωB97X-D3(BJ), in PySCF.", "cross_section": "The binary-encounter-Bethe (BEB) model of Kim and Rudd (Phys. Rev. A 50, 3954), a formula with no fitted constant, on the binding and kinetic energies of Hartree–Fock orbitals from PySCF 2.15.1. Those are in def2-TZVP. The level with the largest share (94%) of the orbital that ωB97X-D3(BJ)'s ion lacks is moved to ωB97M-V's vertical ionisation energy, as is any that lies above that, and the others keep Hartree–Fock's energies, which are often too deep. The rates depend strongly on those levels, so they're rougher than the peak. It's the total over all the ions that a collision gives, but leaves out excitation followed by autoionisation. Orbitals of like energies are listed together. Atoms beyond Ne have that basis uncontracted, and SBKJC core potentials, after Huo and Kim (Chem. Phys. Lett. 319, 576). Ionisation from those cores is left out.", "on_G₀W₀'s_levels": "The same sum, on ωB97X-D3(BJ)'s orbitals in that basis, with their binding energies from PySCF's G₀W₀ (density-fitted, by analytic continuation), and with no level moved. Each estimates a band of the photoelectron spectrum, without spin–orbit coupling, though beyond about 20 eV a real band often breaks up into satellites. Levels that DFT puts deeper than 40 eV only keep DFT's energies, and are marked so. A level's make-up is Löwdin's, in the free atoms' orbitals.", "dipole_and_polarisability": "ωB97M-V without its VV10 term, in PySCF, with all electrons in x2c-TZVPPall and diffuse functions. The polarisability is the electronic part alone, from the dipole in small static fields."}, "checks_against_measurements": ["On 13 measured peak cross sections of main-group molecules (etchants, CO2 and halides of Si, Ga, Ge and Sn), BEB on Hartree–Fock's levels is off by a mean of 1.54 Å² (20.6%), and it misses the limits that were set beforehand (20% in values, 50% in their differences, and 85% of those with the right sign). Its mean signed error is -9.8%, and its largest is 3.71 Å². Its differences between related molecules are 38% off, and 10 of the 11 that are clearly not zero have the right sign. On those 13, BEB on G₀W₀'s levels is off by 22.7%, and misses the limits too. On 7 more (alcohols, oxides of nitrogen and C2H2), which are too few to judge, the two are off by 12.5% and 20.6%, or 16.1% and 19.5% with a rough value for SiMe4.", "The rates, and the cross sections away from the peak, aren't checked.", "On 240 measured photoelectron bands up to 20 eV, of 50 small closed-shell molecules with no metal (matched in order), G₀W₀ is off by a mean of 0.24 eV (1.6%) and at most 1.0 eV, which passes the limit of 3% that was set beforehand. On 58 measured first bands of closed shells, many with heavy atoms, G₀W₀ is off by a mean of 0.15 eV (1.3%) and at most 0.5 eV, which passes the limit of 3% that was set beforehand. Radicals' aren't checked.", "On 16 measured polarisabilities (of hydrides, halides, three metallocenes and OsO4), ωB97M-V is off by a mean of 0.31 Å³ (3.6%), which passes the limit of 6% that was set beforehand, as do its trends. It had no case like this one, so this counts as unchecked."], "vertical_ionisation_energy_eV": {"ωB97M-V": 11.47, "PBE0-D3(BJ)": 11.15, "r²SCAN-D4": 10.86, "B2GP-PLYP-D3(BJ)": 11.48, "CCSD(T)": 11.59}, "Hartree–Fock_orbitals_[binding_eV,kinetic_eV,electrons]": [[12.3, 25.6, 2, "moved to the ionisation energy"], [12.6, 27.1, 2], [13.1, 36.0, 2], [13.3, 25.7, 2], [13.9, 46.0, 2], [14.5, 30.3, 2], [15.3, 30.0, 2], [17.4, 28.0, 2], [18.1, 38.1, 4], [20.2, 46.8, 2], [26.3, 42.4, 2], [29.9, 15.7, 2], [30.9, 16.7, 2], [38.4, 70.4, 2], [210.4, 296.8, 2], [307.5, 436.0, 2], [560.5, 794.3, 2]], "BEB_cross_section_Å²": {"12 eV": 0.056, "15 eV": 0.91, "20 eV": 3.31, "30 eV": 7.11, "50 eV": 10.5, "70 eV": 11.3, "100 eV": 11.2, "200 eV": 8.98, "500 eV": 5.3, "1000 eV": 3.22}, "its_peak": {"eV": 78, "Å²": 11.4}, "BEB_rate_coefficient_for_Maxwellian_electrons_m³_per_s": {"kT = 2 eV": {"value": 1.2e-16, "with_the_methods'_highest_and_lowest_ionisation_energies": [1.2e-16, 1.5e-16]}, "kT = 3 eV": {"value": 1.4e-15, "with_the_methods'_highest_and_lowest_ionisation_energies": [1.4e-15, 1.5e-15]}, "kT = 5 eV": {"value": 1.1e-14, "with_the_methods'_highest_and_lowest_ionisation_energies": [1.1e-14, 1.2e-14]}, "kT = 10 eV": {"value": 6.9e-14, "with_the_methods'_highest_and_lowest_ionisation_energies": [6.9e-14, 7.1e-14]}}, "on_G₀W₀'s_levels": {"G₀W₀_levels_[binding_eV,kinetic_eV,electrons,make-up]": [[11.7, 26.3, 2, "98% Cl 3p"], [11.9, 36.9, 2, "62% Cl 3p, 27% O 2p"], [12.2, 32.2, 2, "75% Cl 3p"], [12.6, 34.4, 2, "72% Cl 3p, 22% O 2p"], [12.8, 42.9, 2, "43% Cl 3p, 31% O 2p"], [13.8, 27.4, 2, "45% Cl 3p"], [14.5, 29.8, 2, "48% Cl 3p, 21% C 2p"], [16.3, 28.4, 2, "59% Cl 3p"], [16.7, 34.9, 2, "38% C 2p, 32% O 2p"], [16.8, 37.5, 2, "33% O 2p, 26% C 2p"], [18.5, 46.1, 2, "39% O 2p, 22% C 2p"], [23.7, 44.3, 2, "38% C 2s, 28% H 1s"], [25.5, 16.0, 2, "77% Cl 3s, 21% B 2p"], [26.2, 17.2, 2, "73% Cl 3s"], [32.8, 70.7, 2, "63% O 2s"], [189.5, 296.3, 2, "99% B 1s", "DFT's"], [281.4, 435.6, 2, "99% C 1s", "DFT's"], [524.1, 793.8, 2, "100% O 1s", "DFT's"]], "BEB_cross_section_Å²": {"12 eV": 0.0361, "15 eV": 1.24, "20 eV": 4.01, "30 eV": 8.2, "50 eV": 11.8, "70 eV": 12.6, "100 eV": 12.4, "200 eV": 9.84, "500 eV": 5.78, "1000 eV": 3.5}, "its_peak": {"eV": 76, "Å²": 12.7}, "BEB_rate_coefficient_for_Maxwellian_electrons_m³_per_s": {"kT = 2 eV": 1.6e-16, "kT = 3 eV": 1.7e-15, "kT = 5 eV": 1.4e-14, "kT = 10 eV": 8e-14}, "agreement": "Its first level, at 11.70 eV, is 2% above ωB97M-V's vertical ionisation energy without its spin–orbit shift. Its peak is 11% above that on Hartree–Fock's levels, and its rate at kT = 3 eV is 25% above theirs."}, "in_ωB97M-V": {"dipole_moment_D": 2.37, "mean_polarisability_Å³": 8.73}, "atoms_in_ωB97X-D3(BJ)_Å": "B 0.000 0.000 0.000; Cl -1.338 0.575 -0.997; Cl 1.632 0.511 -0.389; C -1.475 -1.288 1.440; O -0.186 -0.815 1.042; H -1.936 -1.860 0.633; H -1.321 -1.928 2.307; H -2.122 -0.451 1.706", "run_times": ["ωB97X-D3(BJ) relaxations of a neutral species, with its vibrations, and its single points in four functionals and with spin–orbit coupling, and its ions at that structure, its Hartree–Fock orbitals and its dipole in small fields, in PySCF (8 atoms): 407 s on 4 vCPUs (AMD EPYC).", "ωB97X-D3(BJ) single points of a neutral and its cation, with the neutral's Hartree–Fock orbitals and G0W0 levels, in PySCF (8 atoms): 50 s on 4 vCPUs (AMD EPYC)."]}